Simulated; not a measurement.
{"formula": "BiSbS3", "space_group": "Pnma", "property": "a calculation that gave no result", "of": {"calculation": "a search for hops corrected by DFT", "settings": {"ion": "S", "by": "vacancy", "directions": 3}}, "method": {"name": "a search for hops corrected by DFT, for the crystal as relaxed in r²SCAN+rVV10", "program": "UPET 0.3.1, and the DFT code"}, "notes": ["The remaining notes are on the crystal's structure and ground state.", "Without spin–orbit coupling, the gap in r²SCAN+rVV10 of a compound of Pb, Bi or Po can be far wider than the real one, as it is in PbTe and Bi₂Te₃.", "With spin–orbit coupling a gap in r²SCAN+rVV10 is usually too narrow, so it needn't be nearer the real one than the gap without."], "structure": {"cell": {"a": 11.317, "b": 3.932, "c": 11.14}, "sites": [["Bi", "4c", 0.0083, 0.25, 0.1695], ["Sb", "4c", 0.3481, 0.25, 0.9595], ["S", "4c", 0.0501, 0.25, 0.624], ["S", "4c", 0.2069, 0.25, 0.3097], ["S", "4c", 0.3775, 0.25, 0.56]], "relaxed_in": "r²SCAN+rVV10", "starting_structure": "a calculated one from the Materials Project"}, "ground_state": {"method": "r²SCAN+rVV10", "program": "dft", "energy_above_hull_meV_per_atom": 2, "magnetic_order": "none"}, "notes_on_the_results": {"notes": ["No barrier is given for S by vacancies in all three directions, since DFT didn't settle the saddle in 10 steps from the learned potential's structure. The search ran in the learned potential PET-MAD, in a supercell of 60 atoms that repeats every 11.1 Å, with the crystal's lattice held. The vacancy is made by removing S²⁻, against a uniform background charge. As the potential relaxes it in this supercell, without DFT, the vacancy is lowest at S2. It is 0.13 eV higher at S3 and 0.43 eV higher at S1. In r²SCAN+rVV10, S2 is the lowest, and S3 is 0.18 eV higher. Energies are counted from the vacancy's lowest form, and the potential's values, in the same supercell, are in brackets. Those values and all of the potential's other figures below come from structures that the potential relaxed and DFT didn't. The vacancy's hops calculated in r²SCAN+rVV10 are one from S2 to S1, of 3.59 Å, with its saddle at 0.89 eV (0.86); one from S2 to S3, of 3.39 Å in the ac plane, at 0.93 eV (0.91); one from S3 to S3, of 3.65 Å, at 1.18 eV (0.98); one from S2 to S1, of 3.96 Å, at 1.96 eV (1.16). DFT's steps broke off before they had settled the saddle at 1.96 eV, so that energy is only the last step's, and is no result. The potential's own energies, on structures that it relaxed and DFT didn't, give 0.98 eV in this supercell. Taken as they stand, DFT's give a path in all three directions at 1.18 eV. That figure comes from a run that broke down, so it is no result. The path also needs 1 other kind of hop, with a lower saddle, which only the potential calculated. In the supercell the potential has 0.57 eV for the saddle that limits its own easiest path, and on the same structures, with no atom moved, a second potential, PET-OMat, has 0.50 eV."]}, "run_times": {"this_calculation": ["The learned potential PET-MAD, relaxations and nudged elastic bands for a vacancy's hops, then single points of the smaller cell in PET-OMat (59 atoms, at least 9 paths, minima and saddles relaxed again with 239 atoms): 6.5 min on 16 vCPUs (Intel Xeon).", "The learned potential PET-MAD, finite-difference Hessian to precondition DFT's steps, 6 runs (59 atoms): 26 to 32 s each on 4 vCPUs (Intel Xeon), summing to 2.9 min.", "r²SCAN+rVV10 single point, 27 runs (59 atoms, 1 k-point, charged cell): 13 to 50 s each on 4 vCPUs, summing to 18 min.", "Together these used 3.1 vCPU-hours."]}}